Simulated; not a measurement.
{"formula": "Sr2Pt6SbAs", "space_group": "Pmmn", "property": "orbital make-up of the electronic states", "method": {"name": "r²SCAN, with Löwdin's projections of the states", "program": "our DFT code", "known_error": "In our tests on 61 crystals, our DFT code and VASP agreed within 0.05 eV on a centre and 1 point on a share nine times in ten, but another choice of orbitals often changes a share by 10 to 60% of itself, and typically moves a centre by 0.1 eV, or by 0.3 for an early metal's d and 0.7 for a metal's p."}, "notes": ["Our DFT code projects the states on free atoms' orbitals, made orthogonal by Löwdin's method, and our own script averages over energy, so counts and shares are approximate.", "A shell's centre is the mean energy of the middle 80% of its filled states, over all its element's atoms, and its marks are the means around their 10% and 90% points. Its count includes its share of the bonds, so a formally empty shell has one too.", "Energies are from the Fermi level, and states are counted down to −12 eV, or −17 for Sb 5s, Sb 5p, As 4s and As 4p. A shell may have gaps between its marks, so its centre is a mean and needn't be a level. Weight in a distant band can pull a mark far out, and the centre too.", "Densities of states are of both spins, and are converged to about 5%, except beside narrow peaks and in dips. Those at the Fermi level are averaged over about 0.1 eV, so beside a steep edge they take in its tail.", "The rest of the states lies in shells that aren't named, such as most elements' outer s, or in no orbital, as between the atoms. Most metals' empty p shells aren't projected on, so their neighbours' counts and shares take in part of that weight.", "The empty d shell of Sr is projected on for the shares, and not for the counts.", "The d shell of Sr is wide enough to take in part of the neighbours' states, so its weight at the Fermi level can be too high.", "These states are calculated without spin–orbit coupling, which would split Pt 5d and Sb 5p."], "values": {"filled_shells": {"Pt 5d": {"electrons_per_atom": 9.1, "centre_eV": -3.15, "lower_mark_eV": -5.3, "upper_mark_eV": -1.5}, "Sb 5s": {"electrons_per_atom": 1.6, "centre_eV": -10.57, "lower_mark_eV": -11.2, "upper_mark_eV": -4.4}, "Sb 5p": {"electrons_per_atom": 3.5, "centre_eV": -4.26, "lower_mark_eV": -6.9, "upper_mark_eV": -0.8}, "As 4s": {"electrons_per_atom": 1.6, "centre_eV": -12.26, "lower_mark_eV": -12.9, "upper_mark_eV": -5.4}, "As 4p": {"electrons_per_atom": 3.6, "centre_eV": -4.67, "lower_mark_eV": -7.3, "upper_mark_eV": -0.9}}, "states_at_the_fermi_level_per_eV_per_atom": 0.37, "mean_states_per_eV_per_atom_in_ranges_from_the_fermi_level": {"−1.5 to 0 eV": 0.51, "−0.3 to 0 eV": 0.42, "0 to 0.3 eV": 0.35, "0 to 1.5 eV": 0.36}, "shares_at_the_fermi_level_percent": {"Pt 5d": 51, "Sr 4d": 10, "Sb 5p": 9, "As 4p": 8, "As 4s": 1, "Sb 5s": 1, "the rest": 20}, "states_at_the_fermi_level_per_eV_per_atom_of_its_element": {"Sr 4d": 0.19, "Pt 5d": 0.32, "Sb 5s": 0.032, "Sb 5p": 0.32, "As 4s": 0.034, "As 4p": 0.3}}, "structure": {"origin_choice": 2, "cell": {"a": 5.641, "b": 8.598, "c": 8.77}, "sites": [["Sr", "4e", 0.25, 0.4998, 0.2247], ["Pt", "4e", 0.25, 0.5038, 0.6053], ["Pt", "4f", 0.0011, 0.25, 0.5031], ["Pt", "4f", 0.506, 0.25, 0.0168], ["Sb", "2a", 0.25, 0.25, 0.7732], ["As", "2b", 0.25, 0.75, 0.7531]], "relaxed_in": "r²SCAN", "starting_structure": "a calculated one from the Alexandria database"}, "ground_state": {"method": "r²SCAN", "program": "our DFT code", "energy_above_hull_meV_per_atom": 21, "magnetic_order": "none"}, "notes_on_the_results": {"notes": ["Within 1.5 eV of the Fermi level the density of states, per eV and atom and averaged over about 0.1 eV, is highest (0.96) at the lower end of that range. Within 1.5 eV of the Fermi level it is lowest (0.33) at +0.50 eV."]}, "run_times": {"this_property": ["Our DFT code, r²SCAN single point with density of states, 2 runs (20 atoms, 112 k-points, 768-point k-mesh for the density of states): 51 s to 2.5 min each on 16 vCPUs.", "Of these, the runs added for the analysis of the shells (methods run: r²SCAN) used 39 vCPU-minutes.", "Of these, the runs added for the analysis of the Fermi level (methods run: r²SCAN) used 14 vCPU-minutes.", "A calculation may also rest on runs that weren't added for it."]}}